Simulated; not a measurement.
{"step": "N2* → 2 N*", "face": "HfSi(210)", "about": "Part of a network of reactions for the thermal atomic layer deposition of HfSi on itself. The slab was cut from the crystal at rev-vdW-DF2's lattice (a = 6.878, b = 3.778, c = 5.234 Å), and is 6.0 Å thick, with its lowest 42% of atoms held and Si outermost. In rev-vdW-DF2 it had the lowest surface energy of 39 endings of 9 low-index faces that aren't polar, each in its smallest cell, at chemical potentials midway between those of the film's equilibria with its two neighbouring solids. In rev-vdW-DF2's tests of this slab with Cl, CO and an adatom, a finer k-mesh than the energies' moved an energy of adsorption by up to 0.004 eV (0.2%), a wider cell (where the site was the same) by 0.009 eV (0.5%), and more held layers by 0.07 eV (4.1%), where the percentages are of those energies' mean size.", "method": "Plane-wave PAW DFT in our DFT code. rev-vdW-DF2 made the structures and vibrations, from starts that learned potentials proposed, and r²SCAN+rVV10, optB88-vdW and RPBE are single points on those structures. optB88-vdW is close kin to rev-vdW-DF2, so their agreement shows little, and RPBE has no dispersion, so it binds large fragments too weakly. A star marks what is adsorbed. Each fragment is alone in its cell on a clean face, where a film that grows is crowded and rough. Energies are electronic, with no zero-point energy unless they say so. The slab is Hf24Si24, with its lowest 20 atoms held, in a cell of 1.07 nm² by 20 Å, with a dipole correction. Its k-mesh is 2×2 shifted for structures and 3×3 for energies, which are extrapolated from a Gaussian smearing of 0.2 eV. Each energy had a search for lower electronic states. rev-vdW-DF2's also tested for a magnet, and the other methods have spin only where it found one. Wavenumbers are with the slab held still, so by the reduced mass the stretch of a bond to one of its atoms is too low, by up to about half where that atom is much the lighter. Reactants and products are each at their lowest found, and apart, from runs that aren't among those timed here. Free molecules and solids were relaxed in rev-vdW-DF2 too, in cells and meshes of their own, and each method has one cutoff for them and the slab. Atoms count as bonded within 1.22 times the sum of their covalent radii plus 0.1 Å, and hollows of different stacking aren't told apart.", "search": "The learned potential PET-MAD began 18 scans and 40 guesses with the bonds half made, and refined the lowest, which it also tried at 24 other places. Another learned potential climbed from 32 copies of the lowest tops. DFT tried 1 of the lowest paths, and a lower one may exist. Moves between sites and conformers are taken to be faster than the step. One calculator jumped between all these structures, which is the likely cause of any warning on its trajectory's energy.", "known_errors": ["Against 15 barriers of small molecules on Ru, Rh, Ir and NiAl, derived from measurements (three are those of functionals that match molecular beams, one of them RPBE), the mean absolute error was 0.41 eV (46% of the mean size) in rev-vdW-DF2, 0.50 (55%) in r²SCAN+rVV10, 0.35 (39%) in optB88-vdW and 0.16 (18%) in RPBE. On average rev-vdW-DF2 put the 7 from the gas 0.56 eV (77%) too low, the 5 splittings on the surface 0.29 eV (31%) too low and the 3 recombinations 0.28 eV (22%) too high. In rev-vdW-DF2, 29 differences between them of over 0.2 eV (0.87 on average) were 58% off, and 86% had the right sign. So rev-vdW-DF2 missed our pass mark (0.2 eV and 25%, with differences under 50% off and 85% right in sign). RPBE met it. Trends between faces are barely tested. No measured case had a halogen, a precursor or a large ligand, or was on Mo or a silicide.", "A random 162 steps were searched again on PET-MAD alone, about three times as hard and from another seed. In rev-vdW-DF2 its top was over 0.1 eV lower (about 14% of a typical barrier) in 24, and that much higher in 11. Only 10 of the lower ones were converged saddles that lead to the products, and those were at most 0.5 eV lower.", "As a test of the program alone, VASP made r²SCAN+rVV10 single points on the same structures for 1099 steps of smaller fragments without spin. Its barriers differed from our DFT code's by a mean 0.004 eV (0.6% of their mean size), and by at most 0.03."], "outcome": "The top is a saddle that was converged on DFT's forces, with a negative curvature along its mode. DFT relaxations from its two sides gave the structures before and after it. Those could stop at 0.05 eV/Å, so either may be a shelf and no true minimum.", "top_above_the_reactants_eV": {"rev-vdW-DF2": 0.74, "r²SCAN+rVV10": 0.77, "optB88-vdW": 0.76, "RPBE": 1.26, "range": "0.52 eV, 59% of their mean size (0.03 eV without RPBE)"}, "top_above_the_free_molecule_eV": {"rev-vdW-DF2": 0.02, "r²SCAN+rVV10": 0.02, "optB88-vdW": 0.01, "RPBE": 0.91, "range": "0.90 eV, 375% of their mean size (0.01 eV without RPBE)", "signs": "too near zero to tell"}, "reaction_energy_eV": {"rev-vdW-DF2": -1.96, "r²SCAN+rVV10": -2.11, "optB88-vdW": -2.0, "RPBE": -1.38, "range": "0.73 eV, 39% of their mean size (0.15 eV without RPBE)", "signs": "agree"}, "rates": {"about": "By transition-state theory, at kT/h over the highest in free energy of the top and the two sides, with no tunnelling, diffusion or count of equivalent paths. Where two fragments meet, a constant is per site, and is to be multiplied by both coverages. The adsorbate's atoms vibrate harmonically on a rigid slab, with imaginary modes and those under 50 cm⁻¹ raised to that, which understates the entropy of what is loosely bound.", "°C": [200, 300, 400], "forward": {"rev-vdW-DF2_zero_point_change_to_the_top_eV": -0.06, "rev-vdW-DF2_prefactor_over_the_top_at_300_°C_per_s": "2.2e+11", "log10_rate_constant_per_s": {"rev-vdW-DF2": [4.1, 5.3, 6.2], "r²SCAN+rVV10": [3.8, 5.1, 6.0], "optB88-vdW": [3.9, 5.2, 6.1], "RPBE": [-1.4, 0.8, 2.4], "range": [5.5, 4.5, 3.8], "range_without_RPBE": [0.3, 0.2, 0.2]}}, "backward": {"rev-vdW-DF2_zero_point_change_to_the_top_eV": -0.05, "rev-vdW-DF2_prefactor_over_the_top_at_300_°C_per_s": "1.5e+13", "log10_rate_constant_per_s": {"rev-vdW-DF2": [-15.1, -10.1, -6.6], "r²SCAN+rVV10": [-17.0, -11.7, -7.9], "optB88-vdW": [-15.8, -10.7, -7.1], "RPBE": [-14.4, -9.5, -6.1], "range": [2.6, 2.2, 1.8], "range_without_RPBE": [1.9, 1.6, 1.3]}}, "from_the_gas": {"about": "Of an ideal gas that is trapped at every collision, and then either leaves or takes this step, on 15 sites a nm².", "collisions_per_site_and_s_at_10_Pa": [15000.0, 14000.0, 13000.0], "log10_chance_per_collision": {"rev-vdW-DF2": [-3.7, -3.6, -3.5], "r²SCAN+rVV10": [-3.7, -3.7, -3.6], "optB88-vdW": [-3.6, -3.6, -3.5], "RPBE": [-13.1, -11.4, -10.2], "range": [9.5, 7.8, 6.7], "range_without_RPBE": [0.1, 0.1, 0.1]}}}, "in_rev-vdW-DF2": {"apart": {"N2*": "N to 1 Hf", "N*": "N to 2 Hf and 1 Si"}, "along_the_path": {"before": {"eV_against_the_top_on_the_structures_mesh": -0.32, "parting_N1–N2_Å": 1.44, "bonded": "N to 2 Hf and 1 Si (×2)"}, "top": {"eV_against_the_top_on_the_structures_mesh": 0.0, "parting_N1–N2_Å": 1.82, "bonded": "N to 2 Hf and 1 Si (×2)"}, "after": {"eV_against_the_top_on_the_structures_mesh": -1.54, "parting_N1–N2_Å": 2.52, "bonded": "N to 2 Hf and 1 Si (×2)"}}, "at_the_top": {"bonds_to_the_slab_Å": {"N1–Si(s)": [2.0], "N1–Hf(s)": [2.05, 2.16], "N2–Si(s)": [1.75], "N2–Hf(s)": [2.1, 2.43]}, "own_bonds_Å": {"N1–N2": 1.82}, "bader_charge_e": -2.6, "bader_charges_e": {"N1": -1.19, "N2": -1.42}, "work_function_eV": {"clean": 4.4, "with_it": 4.67}, "d_band_centre_of_the_bonded_atoms_when_clean_eV": 1.41, "largest_move_of_a_slab_atom_Å": 0.4, "wavenumbers_cm-1": "571i 259 371 392 522 610", "structure_Å": "N1 0.00 0.00 0.73; N2 1.58 0.91 0.84; Hf(s) 1.14 -0.90 -0.71; Hf(s) -1.81 0.38 -0.37; Si(s) 0.33 1.85 0.06; Hf(s) 3.20 1.49 -0.36"}}, "notes": ["No barrier was sought between the gas and its adsorbed state."], "run_times": ["a search for a fragment's poses with the learned potential PET-MAD (50 atoms): 83 s on 16 vCPUs (Intel Xeon).", "a search for a step's saddles with the learned potential PET-MAD (50 atoms): 478 s on 16 vCPUs (AMD EPYC).", "rev-vdW-DF2 search for a saddle and its ends in our DFT code, with the learned potential PET-MAD choosing the steps (50 atoms): 368 s on 16 vCPUs (Intel Xeon).", "rev-vdW-DF2 relaxation of a slab in our DFT code (48 atoms): 69 s on 16 vCPUs (Intel Xeon).", "rev-vdW-DF2 single point on a slab in our DFT code, with a search for lower electronic states, 3 runs (48 to 50 atoms): 19 to 487 s each on 16 vCPUs (AMD EPYC, Intel Xeon).", "r²SCAN+rVV10 single point on a slab in our DFT code, with a search for lower electronic states, 2 runs (48 to 50 atoms): 162 to 219 s each on 16 vCPUs (Intel Xeon).", "optB88-vdW single point on a slab in our DFT code, with a search for lower electronic states, 2 runs (48 to 50 atoms): 33 to 36 s each on 16 vCPUs (AMD EPYC, Intel Xeon).", "RPBE single point on a slab in our DFT code, with a search for lower electronic states, 2 runs (48 to 50 atoms): 28 to 35 s each on 16 vCPUs (AMD EPYC).", "searches for saddles and their ends with a learned potential, and not DFT (50 atoms): 11 s on one shared H100.", "rev-vdW-DF2 force constants of an adsorbate by finite differences in our DFT code (50 atoms): 187 s on 16 vCPUs (Intel Xeon)."]}